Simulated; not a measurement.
{"formula": "BaPd2BiAs", "space_group": "P2_1/m", "property": "Bader charges", "method": {"name": "r²SCAN, with Bader's analysis of the density", "program": "our DFT code", "known_error": "In our tests on over 100 crystals, our DFT code's and VASP's mean charges of an element differed by 0.01 e in the median, and by about 0.3 e at most, in perchlorates, where our DFT code's match a calculation with all the electrons."}, "notes": ["Sites are numbered by element in the order of the structure's list, and are given only where an element's atoms differ by 0.05 e or more.", "A Bader charge is not an oxidation state: in a salt it's usually smaller, and in an alloy it also counts how the atoms share the space.", "Our own script averages the atoms' charges, and gives any maximum of the density on a bond between two like atoms of a non-metal or metalloid to those atoms.", "Electrons between the atoms, as in an electride, count as an atom's unless the density has a maximum there.", "The values leave out spin–orbit coupling."], "values": {"mean_charges_e": {"Ba": 1.31, "Pd": -0.45, "Bi": -0.04, "As": -0.36}, "charges_of_unlike_sites_e": {"Pd1": -0.38, "Pd2": -0.52}, "mean_basin_volumes_Å3": {"Ba": 25.9, "Pd": 21.6, "Bi": 28.8, "As": 21.9}}, "structure": {"cell": {"a": 4.813, "b": 4.734, "c": 10.513, "beta": 91.63}, "sites": [["Ba", "2e", 0.2397, 0.25, 0.2667], ["Pd", "2e", 0.2522, 0.25, 0.593], ["Pd", "2e", 0.7994, 0.25, 0.0004], ["Bi", "2e", 0.2836, 0.25, 0.8696], ["As", "2e", 0.7483, 0.25, 0.5019]], "relaxed_in": "r²SCAN", "starting_structure": "a calculated one, made by putting other elements into a structure from the Materials Project or the Crystallography Open Database and relaxing it with the learned potential PET-OMat"}, "ground_state": {"method": "r²SCAN", "program": "our DFT code", "energy_above_hull_meV_per_atom": 8, "magnetic_order": "none"}, "run_times": {"this_property": ["Our DFT code, r²SCAN single point with Bader charges (10 atoms, 360 k-points): 13 s on 16 vCPUs (AMD EPYC)."]}}